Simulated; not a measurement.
{"formula": "CsFeUSe3", "space_group": "Cmcm", "property": "electric field gradients and quadrupole couplings", "method": {"name": "r²SCAN+rVV10", "program": "dft", "known_error": "In our tests on 74 crystals, none a known magnet or with a U, 83 quadrupole couplings lay typically 10% from the measured ones, but small ones can be far off, and in four salts with nearly degenerate d orbitals Fe's Mössbauer splittings were mostly 1.6 to 3 times too large."}, "notes": ["The gradients are for atoms at rest. Vzz is the tensor's principal value of largest size. A coupling is the size of eQVzz/h, for the isotope's tabulated quadrupole moment Q (Stone, IAEA, INDC(NDS)-0833, 2021). A site's number counts its element's sites in the structure's order.", "Spin–orbit coupling is left out, which can move the gradients at and beside U. In our tests it moved some heavy elements' by next to nothing, and Bi's in Bi₂Se₃ by over half.", "The gradients are those of the magnetic state, whose order, uneven filling of the orbitals or slight distortion can give a site a gradient or an asymmetry that the structure's symmetry forbids. Where it makes a site's atoms differ, the largest is given. An NQR line leaves out the hyperfine field of that order, which would split it.", "The remaining notes are on the crystal's structure and ground state.", "A partly filled 5f shell has several states in r²SCAN, and a calculation can end in one that is up to 0.1 eV per atom above the lowest, with another gap and another ranking of the magnetic orders.", "The ground state's moments on uranium are the spins alone, without the orbital moments that spin–orbit coupling brings. The real moments on uranium, and their order, may be quite different, or they may vanish.", "r²SCAN puts the filled 5f levels of uranium too high and the empty ones too low, which can close a gap, and then makes its magnetic order unreliable.", "Without a U, r²SCAN+rVV10 can turn an insulating sulfide or selenide with moments into a metal, as r²SCAN did GaV₄S₈ in our tests, though most such metals had no gap in HSE06 either.", "r²SCAN+rVV10 can give a metal moments that are too large, or that the real one lacks, and can choose the wrong order."], "caution": "Some of these results are doubtful; see the notes after them.", "structure": {"cell": {"a": 4.136, "b": 16.021, "c": 10.602}, "sites": [["Cs", "4c", 0, 0.2571, 0.25], ["Fe", "4c", 0, 0.5269, 0.25], ["U", "4a", 0, 0, 0], ["Se", "4c", 0, 0.9368, 0.25], ["Se", "8f", 0, 0.3831, 0.5629]], "relaxed_in": "r²SCAN+rVV10", "starting_structure": "a calculated one from the Alexandria database"}, "values": {"sites": {"Cs": {"Vzz_1e21_V_per_m2": -5.62, "asymmetry": 0.97, "isotope": "133Cs", "quadrupole_coupling_size_MHz": 0.466, "highest_NQR_line_MHz": 0.09}, "Fe": {"Vzz_1e21_V_per_m2": -1.74, "asymmetry": 0.73}, "U": {"Vzz_1e21_V_per_m2": null}, "Se1": {"Vzz_1e21_V_per_m2": 7.55, "asymmetry": 0.81}, "Se2": {"Vzz_1e21_V_per_m2": 6.72, "asymmetry": 0.15}}}, "ground_state": {"method": "r²SCAN+rVV10", "program": "dft", "energy_above_hull_meV_per_atom": 0, "magnetic_order": "ferrimagnetic", "kind_of_order_is_decided_in_this_method": false}, "notes_on_the_results": {"notes": ["In 10²¹ V/m², Vzz comes out as −8.65 (asymmetry 0.65) at U. That isn't given as a value, since the f shell may be partly filled, and this calculation can't be relied on for which of its orbitals are filled.", "At Fe, Se1 and Se2, a coarser mesh of k-points may change the gradient by up to a quarter, or by 0.04 × 10²¹ V/m² where it is small.", "Where the asymmetry is near 1, Vzz's sign and axis say little.", "The remaining notes are on the crystal's structure and ground state.", "The magnetic order is undecided, since the lowest states are too close to rank with confidence."]}, "run_times": {"this_property": ["r²SCAN+rVV10 single point with electric field gradients, 2 runs (12 atoms, spin-polarised): 2.7 min (270 k-points) and 5.1 min (600 k-points) on 16 vCPUs (Intel Xeon)."]}}